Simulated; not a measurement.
{"formula": "Ta3Fe7NiPt", "space_group": "P3m1", "property": "magnetic ground state among collinear orders", "method": {"name": "r²SCAN", "program": "dft", "known_error": "On metals of V to Ni other than oxides and halides in our tests, it told rightly whether a magnet has a net moment or is an antiferromagnet in 82 of 96, made strong magnets' net moments 14% too large on average, and gave moments to 13 of 22 that have no magnetic order. Its competing phases and elements may have used any of our builds. Put on one zero, their energies agreed within 0.13 meV per atom in nine of ten, but about one magnetic run in fifty ended in another state."}, "notes": ["The moments are spins alone, and a site's is that within a sphere whose radius is about 0.4 of its atom's shortest bond.", "A label such as Ta1 counts that element's sites, in the structure's order.", "The values with spin–orbit coupling rest on a further run, with no atom moved and the spins started along c. All the others leave it out.", "r²SCAN puts the magnetic metals Cr, Fe and Co too low in energy beside many of their compounds, so one that has been made can seem unstable, most of all where that element is among its competing phases.", "Plain r²SCAN's moments in the antiferromagnetic metals that we tested were about right where the measured ones are large, but 1 to 2 μB too high where those are about 2 μB or less. Plain r²SCAN also gives moments, small or large, to many metals that have no magnetic order."], "caution": "Some of these results are doubtful; see the notes after them.", "structure": {"cell": {"a": 4.796, "c": 7.886}, "sites": [["Ta", "1a", 0, 0, 0], ["Ta", "1a", 0, 0, 0.3818], ["Ta", "1b", "1/3", "2/3", 0.5134], ["Fe", "1c", "2/3", "1/3", 0.9451], ["Fe", "3d", 0.4975, 0.5025, 0.1939], ["Fe", "3d", 0.8358, 0.1642, 0.6939], ["Ni", "1c", "2/3", "1/3", 0.4431], ["Pt", "1b", "1/3", "2/3", 0.8826]], "relaxed_in": "r²SCAN", "starting_structure": "a calculated one, made by putting other elements into a structure from the Materials Project or the Crystallography Open Database and relaxing it with the learned potential PET-OMat"}, "values": {"magnetic_order": "antiferromagnetic", "kind_of_order_is_decided_in_this_method": true, "net_moment_μB_per_formula_unit": 0.0, "site_moments_μB": {"Ta1": [0.52, -0.52], "Ta2": [0.27, -0.27], "Ta3": [0.07, -0.07], "Fe1": [2.55, -2.55], "Fe2": [2.36, -2.36], "Fe3": [2.52, -2.52], "Ni": [0.35, -0.35], "Pt": [0.24, -0.24]}, "with_spin_orbit": {"sizes_of_spin_moments_μB": {"Ta": {"from": 0.09, "to": 0.5}, "Fe": {"from": 2.36, "to": 2.55}, "Ni": 0.34, "Pt": 0.25}}, "without_it_on_the_same_k_points": {"sizes_of_spin_moments_μB": {"Ta": {"from": 0.07, "to": 0.52}, "Fe": {"from": 2.36, "to": 2.55}, "Ni": 0.35, "Pt": 0.24}}, "list_of_orders": [{"order": "the ground state's order (spins opposed in none of the Fe1–Fe2 pairs at 2.41 Å, none of the Fe1–Fe3 pairs at 2.44 Å, all of the Fe2–Fe3 pairs at 4.17 Å and none at 4.19 Å)", "energy_meV_per_magnetic_atom": -10.6}, {"order": "parallel spins on Fe1, Fe2 and Fe3 with Ta1 and Ta3 opposed", "energy_meV_per_magnetic_atom": 0}, {"order": "spins opposed in none of the Fe1–Fe2 pairs at 2.41 Å, all of the Fe1–Fe3 pairs at 2.44 Å, all of the Fe2–Fe3 pairs at 4.17 Å and all at 4.19 Å", "energy_meV_per_magnetic_atom": 20}]}, "ground_state": {"method": "r²SCAN", "program": "dft", "energy_above_hull_meV_per_atom": 55}, "notes_on_the_results": {"notes": ["By their coarse meshes of k-points, the list's energies can be several meV off.", "Spins are parallel out to 4.15 Å, and opposed in half of the Fe2–Fe3 pairs at 4.19 Å and in none of the Fe1–Fe1 pairs at 4.80 Å. The spins form (001) layers 2.0 to 3.9 Å apart, three up and three down.", "This is the lowest state found from 33 collinear starts. The list's distances and energies, per Fe, are from rougher runs with fewer k-points, on the structure relaxed from parallel spins. With the two compared states relaxed and with the full k-points, this state lies 10.8 meV per Fe below the state whose large Fe spins are parallel. The list leaves out further states, from +31 up."]}}